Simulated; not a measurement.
{"formula": "Eu2P3N7", "space_group": "P-42_1m", "property": "Bader charges", "method": {"name": "r²SCAN, with Bader's analysis of the density", "program": "our DFT code", "known_error": "In our tests on over 100 crystals, our DFT code's and VASP's mean charges of an element differed by 0.01 e in the median, and by about 0.3 e at most, in perchlorates, where our DFT code's match a calculation with all the electrons."}, "notes": ["Sites are numbered by element in the order of the structure's list, and are given only where an element's atoms differ by 0.05 e or more.", "A Bader charge is not an oxidation state: in a salt it's usually smaller, and in an alloy it also counts how the atoms share the space.", "Our own script averages the atoms' charges, and gives any maximum of the density on a bond between two like atoms of a non-metal or metalloid to those atoms.", "Electrons between the atoms, as in an electride, count as an atom's unless the density has a maximum there.", "The remaining notes are on the crystal's structure and ground state.", "r²SCAN can make the volume of a compound of divalent Eu 5% too small. It also binds trivalent Eu too weakly, by about 0.6 eV for each Eu atom beyond its usual error, in our test against measurement.", "r²SCAN can choose the wrong magnetic order in a metal."], "caution": "The crystal's structure or ground state is in some doubt; see the notes after the results.", "structure": {"cell": {"a": 7.412, "c": 5.162}, "sites": [["Eu", "4e", 0.1628, 0.6628, 0.4895], ["P", "2a", 0, 0, 0], ["P", "4e", 0.3586, 0.8586, 0.0311], ["N", "2c", 0, 0.5, 0.8362], ["N", "4e", 0.3573, 0.8573, 0.7253], ["N", "8f", 0.083, 0.1644, 0.8199]], "relaxed_in": "r²SCAN", "starting_structure": "a guess, made by putting other elements into another crystal's structure, and relaxing or resizing it with learned potentials"}, "values": {"mean_charges_e": {"Eu": 1.96, "P": 3.57, "N": -2.09}, "charges_of_unlike_sites_e": {"N1": -2.18, "N2": -1.98, "N3": -2.13}, "mean_basin_volumes_Å3": {"Eu": 15.3, "P": 3.5, "N": 14.4}}, "ground_state": {"method": "r²SCAN", "program": "our DFT code", "energy_above_hull_meV_per_atom": 0, "magnetic_order": "ferromagnetic"}, "notes_on_the_results": {"notes": ["The remaining notes are on the crystal's structure and ground state.", "Its Eu has a moment of about 6 μB, which marks it as trivalent, or nearly so. The real trivalent ion has no moment in its ground state, since its orbital moment, which is left out here, cancels its spin. r²SCAN also puts its one empty majority-spin 4f level at or just above the Fermi level, which closes any real gap or makes it far too narrow.", "r²SCAN puts europium's filled 4f states too high, which often closes a gap, and then makes its magnetic order unreliable. In that functional the crystal's electrons nearly fill whole bands, so the real one may well be a semiconductor."]}, "run_times": {"this_property": ["Our DFT code, r²SCAN single point with Bader charges (24 atoms, 300 k-points, spin-polarised): 91 s on 16 vCPUs (AMD EPYC)."]}}